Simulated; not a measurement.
{"title": "SiH₄(g) → SiH₃* + H*, at two bonded surface atoms (bare In and bare As) on InAs(110)", "sort": "dissociative adsorption", "process": "epitaxy on InAs from the vapour, or its doping, pretreatment or contamination", "equation": "SiH₄(g) → SiH₃* + H*", "surface": "InAs(110): unreconstructed, and the face of cleavage rather than the usual one of growth. It is clean. The site is two bonded surface atoms (In and As), which are bare. In the equation, * marks a group on the surface.", "molecules": ["silane"], "series": [{"series": "dissociative adsorption, as the crystal changes (reaction: SiH₄(g) → SiH₃* + H*; face: (110); cover of the other sites: none; site: two bonded surface atoms)", "what_changes": "the crystal", "here": "InAs, at two bonded surface atoms (bare In and bare As)"}, {"series": "dissociative adsorption, as the reaction changes (crystal: InAs; face: (110); cover of the other sites: none; at two bonded surface atoms (bare In and bare As))", "what_changes": "the reaction", "here": "SiH₄(g) → SiH₃* + H*"}, {"series": "dissociative adsorption, as the face changes (reaction: SiH₄(g) → SiH₃* + H*; crystal: InAs; cover of the other sites: none)", "what_changes": "the face", "here": "(110), at two bonded surface atoms (bare In and bare As)"}], "method": {"slab": "The slab has 5 atomic layers, and was built at the bulk's r²SCAN+rVV10 lattice constants. Its lowest layer is held, as is the underside's ending of H. The top's reconstruction and cover were chosen, and weren't tested against others. For this record DFT relaxed all but the 24 held atoms of the slab's 72 (In₃₀As₃₀H₁₂), in a periodic cell of 12.90 by 12.17 Å at 90° (1.57 nm²) that is 25 Å high.", "dft": "Plane-wave PAW DFT in our DFT code, with a cutoff of 510 eV (around which the plane waves fade out), a 2×2 mesh of k-points shifted from Γ by 0.5 and 0.5 of a step, Gaussian smearing of 0.02 eV and a dipole correction. Each gas is one molecule in a box, at the same cutoff. Structures were converged on r²SCAN+rVV10's own forces, to 0.03 eV/Å unless a doubt says otherwise, by our optimiser, in which a learned potential only chooses the next point. Each energy is then a single point with a search for lower electronic states, magnetic ones included. The values in HSE06-D3(BJ), rev-vdW-DF2, RPBE and ωB97M-V are such single points on r²SCAN+rVV10's structures, and not those methods' own minima or saddles. RPBE has no dispersion term, so can put a state that dispersion binds, as it does a large adsorbed molecule, far too high.", "search": "Paths were searched with the potential PET-MAD (PET-MAD-S 1.6, learned from r²SCAN without spin), with D3(BJ) added. From 2 choices of reacting atoms it relaxed 105 poses with the bonds half made, tried to climb from 18 of them to saddles, and drove the bonds from 10 other starts, and found 19 paths, repeats included. The choices were of these sorts: SiH₃ goes to the In atom and H to the As atom; SiH₃ goes to the As atom and H to the In atom. 2 of the lowest paths were then tried in DFT. The record gives one that runs downhill from the gas if there is one, and otherwise the lowest, preferring those without side reactions. Each saddle has a negative curvature in DFT, and was followed down on both sides. A lower path, or another reaction altogether, may exist. Any barrier between the gas and the path's start wasn't searched for in DFT.", "zero_point_terms": "They are harmonic, from the vibrations of 11 atoms at and around the reacting bonds, with all the others held. Each is for r²SCAN+rVV10's own states, and needn't suit a method whose value is between others.", "warnings": "The optimiser's points go through the program's interface for dynamics, which can warn of a trajectory's energy whenever the search jumps to an unrelated structure. A real change of electronic state at a given structure shows against its single point, and is then listed as a doubt."}, "known_errors": ["This sort of step missed our check against measurements. Against 3 measured activation energies of hydrides' and HCl's sticking on Si(001) and Ge(001), with zero-point terms added and the lowest of our mechanisms for each, r²SCAN+rVV10 was off by 0.33 eV on average (98% of their mean size), and too low in each. On the same structures the error was 0.26 eV (77%) in HSE06-D3(BJ), 0.21 eV (62%) in rev-vdW-DF2, 0.19 eV (57%) in RPBE. An apparent activation energy of sticking is only a rough measure of the saddle's energy from the gas.", "In 94 random steps of this kind, a second search with two to four times the tries found a path more than 0.1 eV lower, or one with no barrier, in 6, where barriers averaged 1.0 eV. Six slower ones hadn't ended, and neither search can find a mechanism that wasn't among its routes.", "On our structures, mostly of non-metals, VASP's single points repeated 133 of r²SCAN+rVV10's barriers to 0.008 eV on average (1% of their mean size), and 159 reaction energies to 0.012 eV (1%). A finer k-mesh moved such values by under 0.01 eV on average (under 1%), and by 0.17 eV at most.", "Energies are electronic ones, extrapolated to no smearing, with no zero-point, thermal or entropy terms and no spin–orbit coupling. They hold for this slab and coverage, and the slab's size wasn't varied for this case."], "reacting_bonds": {"site_and_mechanism": "SiH₃ goes to the As atom and H to the In atom", "bonds_to_form": ["Si73–As4", "H74–In8"], "bonds_to_break": ["Si73–H74"]}, "outcome": "Two saddles were found on the path.", "values": [{"quantity": "barrier", "definition": "The energy of saddle 1 less that of the path's start. It's the path's largest rise from a minimum to a later saddle.", "eV": {"r²SCAN+rVV10": 1.23, "HSE06-D3(BJ)": 1.25, "rev-vdW-DF2": 1.29, "RPBE": 1.36, "ωB97M-V": 1.49}, "agreement": "The slab's 4 methods with dispersion span 0.26 eV, or 21% of r²SCAN+rVV10's value.", "zero_point_term_to_add_eV": {"r²SCAN+rVV10": -0.04}}, {"quantity": "saddle's energy from the gas", "definition": "The energy of saddle 1 less that of the reactants apart. It's negative where the saddle lies below the gas's level.", "eV": {"r²SCAN+rVV10": 0.91, "HSE06-D3(BJ)": 0.82, "rev-vdW-DF2": 1.03, "RPBE": 1.51, "ωB97M-V": 1.12}, "agreement": "The slab's 4 methods with dispersion agree on the sign, and span 0.30 eV, or 33% of r²SCAN+rVV10's value. RPBE, without dispersion, has the same sign as r²SCAN+rVV10.", "zero_point_term_to_add_eV": {"r²SCAN+rVV10": 0.0}}, {"quantity": "reverse barrier", "definition": "The energy of saddle 1 less that of the path's end. It's the largest such rise on the way back from the path's end.", "eV": {"r²SCAN+rVV10": 0.27, "HSE06-D3(BJ)": 0.28, "rev-vdW-DF2": 0.27, "RPBE": 0.24, "ωB97M-V": 0.44}, "agreement": "The slab's 4 methods with dispersion span 0.17 eV, or 63% of r²SCAN+rVV10's value.", "zero_point_term_to_add_eV": {"r²SCAN+rVV10": 0.0}}, {"quantity": "largest rise", "definition": "Each method's own largest rise from one state to a later one, between the reactants and the products, among the states that it calculated. In r²SCAN+rVV10 it's from the path's start to saddle 1.", "eV": {"r²SCAN+rVV10": 1.23, "HSE06-D3(BJ)": 1.25, "rev-vdW-DF2": 1.29, "RPBE": 1.51, "ωB97M-V": 1.49}, "agreement": "The slab's 4 methods with dispersion span 0.26 eV, or 21% of r²SCAN+rVV10's value.", "zero_point_term_to_add_eV": {"r²SCAN+rVV10": -0.04}}, {"quantity": "adsorption energy", "definition": "The energy of the path's start less that of the reactants apart. It's negative where the gas binds, before it reacts. Only places near the reacting sites were searched.", "eV": {"r²SCAN+rVV10": -0.32, "HSE06-D3(BJ)": -0.43, "rev-vdW-DF2": -0.27, "RPBE": 0.15, "ωB97M-V": -0.38}, "agreement": "The slab's 4 methods with dispersion agree on the sign, and span 0.16 eV, or 50% of r²SCAN+rVV10's value. RPBE, without dispersion, has the opposite sign to r²SCAN+rVV10.", "zero_point_term_to_add_eV": {"r²SCAN+rVV10": 0.04}}, {"quantity": "reaction energy", "definition": "The energy of the path's end less that of the reactants apart. It's negative where the step releases energy. The product is the minimum in which this path ends, and may not be the lowest.", "eV": {"r²SCAN+rVV10": 0.64, "HSE06-D3(BJ)": 0.54, "rev-vdW-DF2": 0.75, "RPBE": 1.27, "ωB97M-V": 0.67}, "agreement": "The slab's 4 methods with dispersion agree on the sign, and span 0.21 eV, or 33% of r²SCAN+rVV10's value. RPBE, without dispersion, has the same sign as r²SCAN+rVV10.", "zero_point_term_to_add_eV": {"r²SCAN+rVV10": 0.0}}, {"quantity": "reaction energy to the lowest product found", "definition": "The same equation's energy, to the lowest product of a separate search over sites and conformers, which a learned potential proposed and DFT relaxed. No path to that product was calculated. This case's series take this value. Its route or site, before it relaxed: SiH₃ goes to the As atom and H to the In atom. In it As4 is bonded to Si73, In7, In16 and In8; In8 is bonded to H74, As5, As20 and As4; Si73 is bonded to H75, H76, H77 and As4; H74 is bonded to In8.", "eV": {"r²SCAN+rVV10": -0.45, "HSE06-D3(BJ)": -0.61, "rev-vdW-DF2": -0.3, "RPBE": 0.17, "ωB97M-V": -0.52}, "agreement": "The slab's 4 methods with dispersion agree on the sign, and span 0.31 eV, or 69% of r²SCAN+rVV10's value. RPBE, without dispersion, has the opposite sign to r²SCAN+rVV10."}], "rate_constants": {"about": "log₁₀ of rates in s⁻¹ over one saddle at one site, by harmonic transition-state theory. Each takes its method's energies, and r²SCAN+rVV10's quantum vibrations of the atoms that the zero-point terms cover, with those under 50 cm⁻¹ raised to that. The spread is that of the methods with dispersion. It isn't the whole error, since tunnelling, other paths, anharmonic motion and the other atoms' entropy are left out. None is given where a barrier is too low for the theory, or from a molecule that the method binds by under 3kT. They haven't been checked against measurements, and aren't rates of growth or etching.", "tables": [{"of": "From the gas over saddle 1. It's for a free site and an ideal gas at 1 Torr, and holds while adsorbed molecules mostly desorb again. None is given where they would mostly fill the site.", "rates": [{"celsius": 400, "log10_per_second": {"r²SCAN+rVV10": -4.4, "HSE06-D3(BJ)": -3.7, "rev-vdW-DF2": -5.3, "RPBE": -8.9, "ωB97M-V": -6.0}, "spread_in_decades": 2.3}, {"celsius": 550, "log10_per_second": {"r²SCAN+rVV10": -3.1, "HSE06-D3(BJ)": -2.5, "rev-vdW-DF2": -3.8, "RPBE": -6.7, "ωB97M-V": -4.3}, "spread_in_decades": 1.8}, {"celsius": 700, "log10_per_second": {"r²SCAN+rVV10": -2.1, "HSE06-D3(BJ)": -1.7, "rev-vdW-DF2": -2.7, "RPBE": -5.2, "ωB97M-V": -3.2}, "spread_in_decades": 1.5}]}, {"of": "From the path's start over saddle 1. The molecule can desorb instead, so this doesn't rank gases by how readily they react.", "rates": [{"celsius": 400, "log10_per_second": {"r²SCAN+rVV10": 2.7, "HSE06-D3(BJ)": 2.6, "rev-vdW-DF2": 2.3, "RPBE": null, "ωB97M-V": 0.8}, "spread_in_decades": 1.9}, {"celsius": 550, "log10_per_second": {"r²SCAN+rVV10": 4.3, "HSE06-D3(BJ)": 4.2, "rev-vdW-DF2": 4.0, "RPBE": null, "ωB97M-V": 2.7}, "spread_in_decades": 1.6}, {"celsius": 700, "log10_per_second": {"r²SCAN+rVV10": 5.5, "HSE06-D3(BJ)": 5.4, "rev-vdW-DF2": null, "RPBE": null, "ωB97M-V": 4.1}}]}, {"of": "Backwards from the path's end over saddle 1.", "rates": [{"celsius": 400, "log10_per_second": {"r²SCAN+rVV10": 10.4, "HSE06-D3(BJ)": 10.4, "rev-vdW-DF2": 10.4, "RPBE": 10.7, "ωB97M-V": 9.1}, "spread_in_decades": 1.3}, {"celsius": 550, "log10_per_second": {"r²SCAN+rVV10": 10.8, "HSE06-D3(BJ)": 10.7, "rev-vdW-DF2": 10.8, "RPBE": 11.0, "ωB97M-V": 9.7}, "spread_in_decades": 1.1}, {"celsius": 700, "log10_per_second": {"r²SCAN+rVV10": 11.1, "HSE06-D3(BJ)": 11.0, "rev-vdW-DF2": 11.0, "RPBE": 11.2, "ωB97M-V": 10.2}, "spread_in_decades": 0.9}]}]}, "states": {"about": "All of these are r²SCAN+rVV10's, unless a key names another method. An atom's number is its place in the cell, and a bonded neighbour is any atom within about 1.3 times the sum of the covalent radii, which at a saddle can be a mere contact. Energies count from the surface before the step, with any arriving gas far away. An imaginary wavenumber is from DFT's curvature along a direction that the optimiser's model gave, so its size is a lower limit. Stiff vibrations are the harmonic ones above 1300 cm⁻¹, of the atoms around the reacting bonds alone. A slab's gap and edges are those of the whole thin slab at its k-points, surface states and underside included, so they aren't the material's own. Those points omit Γ, so they can overstate even the slab's gap, and serve only to compare states. Where a molecule has no bound empty level, its LUMO is a state of its box. The dipole is the whole cell's, and is positive where its positive end is on top.", "in_order": [{"state": "the surface before the step", "is": "a minimum", "bonded_neighbours_Å": {"As4": "In7 2.61, In8 2.61, In16 2.65", "In8": "As20 2.60, As5 2.61, As4 2.61"}, "bader_charges_e": {"As4": -0.68, "In8": 0.74}, "gap_eV": {"r²SCAN+rVV10": 1.79, "HSE06-D3(BJ)": 2.13}, "band_edges_from_the_vacuum_eV": {"r²SCAN+rVV10": {"highest_filled": -5.36, "lowest_empty": -3.57}, "HSE06-D3(BJ)": {"highest_filled": -5.51, "lowest_empty": -3.38}}, "dipole_e_Å": 0.12}, {"state": "the arriving gas", "is": "a molecule of SiH₄", "lengths_Å": {"Si73–H74": 1.48}, "stiff_vibrations_per_cm": [2237, 2242, 2243, 2244], "bonded_neighbours_Å": {"Si73": "H76 1.48, H75 1.48, H74 1.48, H77 1.48", "H74": "Si73 1.48"}, "bader_charges_e": {"Si73": 2.77, "H74": -0.69}, "homo_lumo_gap_eV": {"r²SCAN+rVV10": 8.81, "HSE06-D3(BJ)": 9.0}}, {"state": "the path's start", "is": "a minimum", "energy_eV": -0.32, "lengths_Å": {"Si73–As4": 3.81, "H74–In8": 2.85, "Si73–H74": 1.49}, "stiff_vibrations_per_cm": [2159, 2177, 2231, 2249], "bonded_neighbours_Å": {"As4": "In8 2.61, In7 2.61, In16 2.64", "In8": "As20 2.61, As4 2.61, As5 2.61", "Si73": "H77 1.48, H76 1.48, H74 1.49, H75 1.49", "H74": "Si73 1.49"}, "bader_charges_e": {"As4": -0.69, "In8": 0.76, "Si73": 2.76, "H74": -0.7, "sum over the atoms from the gas": -0.03}, "gap_eV": {"r²SCAN+rVV10": 1.82, "HSE06-D3(BJ)": 2.16}, "dipole_e_Å": 0.22}, {"state": "saddle 1", "is": "a saddle", "energy_eV": 0.91, "lengths_Å": {"Si73–As4": 2.71, "H74–In8": 2.05, "Si73–H74": 1.6}, "angles_deg": {"H74–Si73–As4": 84, "Si73–H74–In8": 118}, "imaginary_wavenumber_per_cm": 250, "stiff_vibrations_per_cm": [1540, 1541, 2159, 2238], "bonded_neighbours_Å": {"As4": "In16 2.65, In7 2.67, In8 2.67, Si73 2.71", "In8": "H74 2.05, As5 2.61, As20 2.62, As4 2.67, Si73 3.13", "Si73": "H76 1.48, H77 1.49, H74 1.60, H75 1.60, As4 2.71, In7 3.13, In8 3.13", "H74": "Si73 1.60, In8 2.05"}, "bader_charges_e": {"As4": -0.86, "In8": 0.82, "Si73": 2.52, "H74": -0.67, "sum over the atoms from the gas": -0.13}, "gap_eV": {"r²SCAN+rVV10": 1.72, "HSE06-D3(BJ)": 2.07}, "dipole_e_Å": 0.13, "other_bonds_since_the_reactants": "In7–Si73 and In7–H75 formed"}, {"state": "intermediate 1", "is": "a minimum", "energy_eV": 0.66, "lengths_Å": {"Si73–As4": 2.4, "H74–In8": 1.92, "Si73–H74": 1.73}, "other_bonds_since_the_reactants": "In7–Si73, In7–H75 and In8–Si73 formed"}, {"state": "saddle 2", "is": "a saddle", "energy_eV": 0.68, "lengths_Å": {"Si73–As4": 2.38, "H74–In8": 1.81, "Si73–H74": 2.07}, "angles_deg": {"H74–Si73–As4": 91, "Si73–H74–In8": 102}, "imaginary_wavenumber_per_cm": 94, "stiff_vibrations_per_cm": [1528, 1614, 2200, 2249], "bonded_neighbours_Å": {"As4": "Si73 2.38, In16 2.73, In7 2.76, In8 2.82", "In8": "H74 1.81, As5 2.59, As20 2.65, As4 2.82, Si73 3.01", "Si73": "H76 1.48, H77 1.48, H75 1.60, As4 2.38, In7 2.88, In8 3.01", "H74": "In8 1.81"}, "bader_charges_e": {"As4": -0.96, "In8": 0.85, "Si73": 2.32, "H74": -0.44, "sum over the atoms from the gas": -0.1}, "gap_eV": {"r²SCAN+rVV10": 1.82, "HSE06-D3(BJ)": 2.16}, "dipole_e_Å": 0.09, "other_bonds_since_the_reactants": "In7–Si73 and In7–H75 formed"}, {"state": "the path's end", "is": "a minimum", "energy_eV": 0.64, "lengths_Å": {"Si73–As4": 2.37, "H74–In8": 1.75, "Si73–H74": 2.74}, "stiff_vibrations_per_cm": [1689, 1947, 2221, 2251], "bonded_neighbours_Å": {"As4": "Si73 2.37, In16 2.78, In7 2.78, In8 2.83", "In8": "H74 1.75, As5 2.61, As20 2.66, As4 2.83, Si73 3.21", "Si73": "H77 1.48, H76 1.48, H75 1.53, As4 2.37, In7 2.88, In8 3.21", "H74": "In8 1.75"}, "bader_charges_e": {"As4": -0.98, "In8": 0.86, "Si73": 2.37, "H74": -0.37, "sum over the atoms from the gas": -0.02}, "gap_eV": {"r²SCAN+rVV10": 1.76, "HSE06-D3(BJ)": 2.11}, "dipole_e_Å": 0.08, "other_bonds_since_the_reactants": "In7–Si73 and In8–Si73 formed"}]}, "structures": {"about": "Positions in Å of the reacting groups and the atoms that hold them, with the vacuum along +z. The slab is periodic in its plane, so two bonded atoms may be printed a cell apart. The minima and saddles are r²SCAN+rVV10's.", "the path's start": "As4 2.15 4.20 16.25; As5 6.45 4.26 16.29; In7 0.02 5.55 15.59; In8 4.29 5.54 15.58; In16 2.15 2.95 13.93; As20 4.29 7.51 13.87; Si73 2.07 7.38 18.35; H74 3.29 7.39 17.50; H75 0.87 7.39 17.47; H76 2.05 6.13 19.15; H77 2.05 8.56 19.24", "saddle 1": "As4 2.15 4.17 16.18; As5 6.48 4.19 16.30; In7 -0.06 5.56 15.64; In8 4.36 5.56 15.64; In16 2.15 2.94 13.83; As20 4.29 7.50 13.89; Si73 2.15 6.42 17.68; H74 3.72 6.41 17.39; H75 0.57 6.41 17.39; H76 2.15 5.81 19.03; H77 2.15 7.91 17.68", "saddle 2": "As4 2.14 4.22 16.29; As5 6.54 4.09 16.30; In7 -0.22 5.49 15.61; In8 4.53 5.67 15.91; In16 2.16 3.06 13.82; As20 4.31 7.42 13.94; Si73 1.95 6.37 17.30; H74 4.00 6.57 17.39; H75 0.35 6.49 17.33; H76 2.15 6.27 18.76; H77 2.16 7.66 16.61", "the path's end": "As4 2.18 4.28 16.33; As5 6.53 4.09 16.28; In7 -0.20 5.43 15.47; In8 4.56 5.78 16.05; In16 2.15 3.05 13.83; As20 4.32 7.40 13.95; Si73 1.71 6.32 17.44; H74 4.41 6.78 17.49; H75 0.19 6.46 17.50; H76 2.15 6.14 18.84; H77 2.14 7.59 16.83"}, "run_times": ["relaxations with the learned potential PET-MAD and D3(BJ) (72 atoms): 22 s on 8 vCPUs (AMD EPYC).", "search for the step's paths with the learned potential PET-MAD and D3(BJ) (77 atoms): 1,316 s on 16 vCPUs (AMD EPYC).", "r²SCAN+rVV10 relaxation in our DFT code, with the learned potential PET-MAD choosing the steps, 5 runs (72 to 77 atoms): 42 to 380 s each on 16 vCPUs (AMD EPYC, Intel Xeon).", "r²SCAN+rVV10 single point in our DFT code, with a search for lower electronic states, 10 runs (72 to 77 atoms): 140 to 459 s each on 16 vCPUs (AMD EPYC, Intel Xeon).", "r²SCAN+rVV10 relaxation of a molecule in our DFT code, with the learned potential PET-MAD choosing the steps (5 atoms): 19 s on 8 vCPUs (AMD EPYC).", "r²SCAN+rVV10 single point of a molecule in our DFT code, with a search for lower electronic states (5 atoms): 20 s on 8 vCPUs (AMD EPYC).", "r²SCAN+rVV10 search for saddles and their ends in our DFT code, with the learned potential PET-MAD choosing the steps (77 atoms): 1,585 s on 16 vCPUs (Intel Xeon).", "rev-vdW-DF2 single point of a molecule in our DFT code, with a search for lower electronic states (5 atoms): 10 s on 8 vCPUs (AMD EPYC).", "RPBE single point of a molecule in our DFT code, with a search for lower electronic states (5 atoms): 6 s on 8 vCPUs (AMD EPYC).", "HSE06-D3(BJ) single point of a molecule in our DFT code, with a search for lower electronic states (5 atoms): 15 s on 8 vCPUs (AMD EPYC).", "ωB97M-V single point of a molecule in our DFT code, with a search for lower electronic states (5 atoms): 37 s on 8 vCPUs (AMD EPYC).", "rev-vdW-DF2 single point in our DFT code, with a search for lower electronic states, 2 runs (72 to 77 atoms): 132 to 136 s each on 16 vCPUs (AMD EPYC 9755, Intel Xeon).", "RPBE single point in our DFT code, with a search for lower electronic states, 2 runs (72 to 77 atoms): 123 to 131 s each on 16 vCPUs (Intel Xeon, Intel Xeon 6975P-C).", "HSE06-D3(BJ) single point in our DFT code, with a search for lower electronic states, 2 runs (72 to 77 atoms): 23 to 26 s each on one H100.", "ωB97M-V single point in our DFT code, with a search for lower electronic states, 2 runs (72 to 77 atoms): 67 to 74 s each on one H100.", "rev-vdW-DF2 single points on 4 structures in our DFT code, with a search for lower electronic states (77 atoms): 604 s on 16 vCPUs (Intel Xeon).", "RPBE single points on 4 structures in our DFT code, with a search for lower electronic states (77 atoms): 233 s on 16 vCPUs (AMD EPYC).", "HSE06-D3(BJ) single points on 4 structures in our DFT code, with a search for lower electronic states (77 atoms): 94 s on one H100.", "ωB97M-V single points on 4 structures in our DFT code, with a search for lower electronic states (77 atoms): 281 s on one H100.", "r²SCAN+rVV10 force constants by finite differences in our DFT code, 5 runs (72 to 77 atoms): 574 to 4,026 s each on 16 vCPUs (AMD EPYC, Intel Xeon).", "r²SCAN+rVV10 force constants by finite differences in our DFT code (5 atoms): 48 s on 8 vCPUs (AMD EPYC).", "search for the lowest product with the learned potential PET-MAD and D3(BJ) (77 atoms): 212 s on 16 vCPUs (AMD EPYC)."]}